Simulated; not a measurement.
{"formula": "Au3SnBi", "space_group": "P2_1/c", "property": "Mössbauer parameters", "of": {"nucleus": "119Sn"}, "method": {"name": "r²SCAN", "program": "dft", "known_error": "In our tests its isomer shifts missed 27 measured ones by 0.12 mm/s on average, and its splittings were typically a quarter off, and too large for tin(II)."}, "notes": ["The parameters are for atoms at rest. Velocities are for the γ ray of 23.87 keV. The splitting has the sign of eQVzz, for the excited level's tabulated quadrupole moment Q of −132 mb (Stone, IAEA, INDC(NDS)-0833, 2021).", "The isomer shift is against CaSnO₃ or SnO₂, from the density at the nucleus by a straight line that is fitted to the measured shifts of 27 sites. How well it ranks similar crystals hasn't been tested.", "Spin–orbit coupling is left out, which can move the gradients at and beside Au, Sn and Bi. In our tests it moved some heavy elements' by next to nothing, and Bi's in Bi₂Se₃ by over half."], "values": {"sites": {"Sn": {"isomer_shift_mm_per_s": 2.53, "quadrupole_splitting_mm_per_s": 0.51, "Vzz_1e21_V_per_m2": -6.02, "asymmetry": 0.34, "Vzz_axis": "towards a neighbouring Au"}}}, "structure": {"cell": {"a": 9.572, "b": 6.529, "c": 7.725, "beta": 107.84}, "sites": [["Au", "4e", 0.1062, 0.1673, 0.0508], ["Au", "4e", 0.2316, 0.0053, 0.4048], ["Au", "4e", 0.3413, 0.6252, 0.6156], ["Sn", "4e", 0.4641, 0.2549, 0.5643], ["Bi", "4e", 0.1158, 0.5934, 0.221]], "relaxed_in": "r²SCAN", "starting_structure": "a calculated one from the Alexandria database"}, "ground_state": {"method": "r²SCAN", "program": "dft", "energy_above_hull_meV_per_atom": 58, "magnetic_order": "none"}, "notes_on_the_results": {"notes": ["By Löwdin's projections, Sn's valence shell holds 1.73 s and 2.52 p electrons, of which the p orbital along the axis of Vzz holds 0.90 electrons, and the two across it 0.81 each on average. These counts move charge from anions to cations, so they compare only between sites with like neighbours, and to about 0.03 electron. In our tests an imbalance of under 0.2 electron followed the gradient poorly. In a few test crystals an s electron was worth about +3.6 mm/s of shift, and a p electron −0.4."]}, "run_times": {"this_property": ["r²SCAN single point with electric field gradients, 2 runs (20 atoms): 23 s (200 k-points) and 72 s (420 k-points) on 16 vCPUs.", "r²SCAN single point (20 atoms, 200 k-points): 58 s on 16 vCPUs (Intel Xeon).", "Together these used 41 vCPU-minutes."]}}